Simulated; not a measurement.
{"formula": "YFeO3", "space_group": "Pnma", "property": "relaxed structure and ground state", "method": {"name": "BLYP", "program": "dft", "in_general": "The crystal is relaxed with density functional theory in a plane-wave PAW code, using BLYP, a GGA functional, with spin. DFT starts from a learned potential's guess (PET-MAD or PET-OMat) where that lies near the starting structure, and from the starting structure too where the guess goes far. A few collinear magnetic orders are tried wherever a moment survives, and the relaxation keeps the starting symmetry unless such an order lowers it. All this is at 0 K, for perfectly ordered crystals, without zero-point energy, spin–orbit coupling, a Hubbard U or long-range dispersion forces."}, "structure": {"cell": {"a": 5.704, "b": 7.741, "c": 5.344}, "sites": [["Y", "4c", 0.0719, 0.25, 0.48], ["Fe", "4a", 0, 0, 0], ["O", "4c", 0.4566, 0.25, 0.617], ["O", "8d", 0.1931, 0.5599, 0.6945]], "relaxed_in": "BLYP", "starting_structure": "a measured one from the Crystallography Open Database", "before_relaxation": {"space_group": "Pnma", "cell": {"a": 5.588, "b": 7.595, "c": 5.274}, "sites": [["Y", "4c", 0.0685, 0.25, 0.4821], ["Fe", "4a", 0, 0, 0], ["O", "4c", 0.4603, 0.25, 0.6104], ["O", "8d", 0.1954, 0.5567, 0.6922]]}}, "values": {"volume_Å3_per_atom": 11.8, "density_g_per_cm3": 5.43, "formation_energy_eV_per_atom": -2.548, "band_gap_eV": 0.55, "least_direct_gap_eV": 0.55, "magnetic_order": "antiferromagnetic", "net_spin_moment_μB_per_formula_unit": 0.0, "largest_atomic_spin_moment_μB": 3.54}, "measured": ["Measured at an unlisted temperature: a = 5.588 Å, b = 7.595 Å and c = 5.274 Å (Acta Crystallographica B, 1995; COD 2101386). The relaxed volume is 5.4% larger. In the measured cell, the relaxed fractional coordinates put every atom within 0.04 Å of its measured place."], "notes_on_the_results": {"notes": ["Relaxed YFeO₃: space group Pnma, 20 atoms in the primitive cell, 11.80 Å³ per atom, 5.43 g/cm³", "Neighbours: Y has 8 O at 2.25 to 2.75 Å [1 more O at 3.26 Å]. Fe has 6 O (2 at 2.02, 2 at 2.05 and 2 at 2.09 Å) [FeO₆ octahedron]. O1 has 2 Fe at 2.05 Å and 2 Y at 2.25 and 2.31 Å. O2 has 2 Fe at 2.02 and 2.09 Å (144° apart) and 3 Y (1 at 2.31, 1 at 2.51 and 1 at 2.75 Å). The shortest Y–Fe distance is 3.12 Å, Y–Y 3.77 Å and Fe–Fe 3.87 Å.", "Formation energy: −2.548 eV per atom, from hcp Y (space group P6_3/mmc), ferromagnetic bcc Fe (space group Im-3m) and O₂ molecules.", "Magnetism: antiferromagnetic, with no net moment. Spins are opposed in all of the Fe–Fe pairs at 3.87 Å and in all at 3.91 Å. The spins form alternating (110) layers, 2.3 Å apart. The pairs that O bridges at over 140° are Fe–O–Fe at 3.87 Å (142°) and 3.91 Å (144°), all opposed. The moments within atomic spheres, whose radii are about 0.4 of each atom's shortest bond and so grow with it, are Fe ±3.54 μB.", "This is the lowest state found from 30 collinear starts. On one structure close to the final one, rougher runs with fewer k-points give the states these energies in meV per Fe, by the share of Fe–Fe pairs that are opposed: this order (all at 3.87 Å and all at 3.91 Å), −236; none at 3.87 Å and all at 3.91 Å, −148; half at 3.87 Å and half at 3.91 Å, −91; none at 3.87 Å and half at 3.91 Å, −70; parallel, 0. With each relaxed and with the full k-points, this state lies 169 meV per Fe below parallel spins. The list leaves out further states, from −55 up. In the list, the states at −148, −70 and 0 are metals.", "Band gap (BLYP): 0.55 eV, direct, at the zone-boundary point k = (0, 0.5, 0.5). Here k is in the reciprocal axes of the conventional cell."]}, "run_times": {"this_calculation": ["BLYP single point, 22 runs: from 4 s (20 atoms, 72 k-points, light settings) to 51 s (40 atoms, 36 k-points, spin-polarised, light settings) on 4 vCPUs, summing to 6.5 min.", "BLYP single point, 17 runs (spin-polarised): from 11 s (40 atoms, 36 k-points, light settings) to 38 s (20 atoms, 72 k-points, light settings) on 16 vCPUs, summing to 6.1 min.", "BLYP relaxation, 7 runs (spin-polarised): from 40 s (20 atoms, 160 k-points, 7 steps) to 6.1 min (40 atoms, 80 k-points, 12 steps) on 16 vCPUs, summing to 22 min.", "BLYP single point with band energies, 2 runs (20 atoms, 180 k-points, spin-polarised): 25 s (bands at 29 k-points) and 68 s (bands at 166 k-points) on 16 vCPUs (Intel Xeon).", "Together these used 8.4 vCPU-hours."]}}